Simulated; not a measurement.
{"material": "amorphous Al₇₄B₂₆ oxide", "nominal_atomic_percent": {"Al": 29.6, "B": 10.4, "O": 60.0}, "how_its_cells_were_made": "The learned potential PET-MAD-S 1.6 cooled 6 melts of about 100 atoms (starting temperature 3400 to 3700 K) at 93 to 100 K/ps, with its pressure corrected to DFT's, to 45% of their starting temperature, and then to 300 K in a few ps. VASP, in r²SCAN+rVV10 without spin, then relaxed each glass's atoms and volume at 0 K. Springs kept the hot anions from pairing. So fast a quench leaves more disorder than a real glass has, and the composition may really crystallise or unmix.", "cell": "Number 6 of 6. One cell's values scatter about the glass's.", "atoms_in_the_cell": {"Al": 30, "B": 10, "O": 60}, "structure": {"method": "A learned potential's quench, last relaxed in r²SCAN+rVV10 by our DFT code.", "cubic_cell_side_angstrom": 10.306, "positions_angstrom": {"Al": [[6.1, 5.83, 5.61], [7.91, 4.72, 3.2], [9.2, 8.37, 6.9], [6.61, 9.12, 8.11], [8.99, 5.32, 6.42], [2.66, 6.02, 9.99], [3.78, 3.77, 3.1], [7.68, 9.66, 3.19], [6.85, 7.18, 2.67], [1.48, 2.3, 2.79], [0.76, 6.8, 4.9], [3.62, 8.75, 9.14], [10.02, 5.52, 9.69], [3.57, 6.13, 5.3], [2.71, 2.31, 5.75], [6.41, 2.3, 1.8], [0.6, 8.47, 9.87], [7.4, 4.8, 0.31], [2.57, 6.71, 2.57], [1.23, 9.67, 7.4], [4.15, 4.12, 7.7], [9.34, 2.78, 1.25], [0.19, 0.08, 2.26], [9.93, 7.41, 2.02], [0.33, 0.47, 4.88], [5.77, 1.74, 7.03], [5.26, 6.51, 9.33], [5.86, 10.06, 0.77], [3.9, 10.29, 6.43], [1.1, 3.69, 7.98]], "B": [[7.71, 6.29, 8.12], [5.26, 2.76, 9.88], [3.1, 2.5, 0.47], [8.01, 0.83, 9.64], [8.02, 0.85, 7.17], [0.17, 4.81, 3.27], [5.29, 8.51, 4.77], [9.63, 3.27, 5.55], [1.42, 1.26, 9.51], [4.52, 8.03, 1.28]], "O": [[3.5, 5.49, 3.62], [10.1, 2.11, 5.18], [9.05, 5.76, 8.22], [1.96, 0.76, 6.16], [7.98, 9.79, 6.91], [4.27, 9.3, 0.38], [7.95, 3.16, 2.35], [0.82, 2.33, 8.96], [2.24, 7.75, 9.63], [5.21, 8.04, 8.53], [6.49, 8.58, 4.08], [0.34, 1.6, 1.44], [1.03, 10.29, 9.14], [4.65, 4.9, 6.12], [2.02, 5.72, 1.27], [4.47, 9.51, 5.0], [2.59, 3.49, 7.09], [2.99, 9.36, 7.63], [1.28, 5.08, 9.04], [1.01, 7.45, 3.25], [0.28, 9.03, 1.24], [9.96, 6.99, 0.26], [2.58, 2.92, 4.15], [0.83, 5.1, 4.4], [8.37, 8.12, 2.53], [5.96, 8.25, 1.49], [8.27, 1.53, 0.42], [7.14, 9.98, 9.68], [1.4, 0.62, 3.46], [7.38, 1.75, 6.39], [2.19, 6.94, 5.84], [2.55, 1.35, 10.28], [0.27, 3.62, 2.62], [9.09, 4.24, 0.16], [5.41, 2.93, 8.3], [7.15, 5.69, 1.74], [9.26, 0.03, 3.59], [9.47, 5.66, 2.8], [3.95, 5.54, 8.69], [5.02, 7.24, 5.36], [6.25, 3.55, 0.24], [9.53, 6.91, 5.81], [8.47, 1.24, 8.41], [0.1, 9.44, 5.99], [3.73, 7.97, 2.42], [0.11, 8.37, 8.16], [6.65, 0.47, 2.25], [8.68, 4.13, 4.98], [7.72, 7.69, 7.85], [5.45, 0.07, 7.52], [5.35, 3.17, 2.9], [4.34, 1.75, 6.06], [3.89, 3.29, 10.0], [6.9, 5.89, 9.27], [7.25, 5.58, 6.87], [4.36, 6.78, 0.46], [6.89, 5.89, 4.08], [2.83, 2.89, 1.75], [5.39, 1.5, 0.31], [10.11, 3.91, 6.75]]}}, "density": {"method": "The volume that VASP's r²SCAN+rVV10 gave after the learned potential's quench.", "known_error": "It was 4% from the measured density (root mean square) in 45 oxide glasses and dense films.", "g_per_cm3": 2.85}, "thermal_conductivity": {"method": "Calculated by the harmonic theory of Allen and Feldman, in r²SCAN+rVV10 without spin, by our plane-wave PAW DFT code. That relaxed the cell's atoms again at its volume, to 0.003 eV/Å, and found its force constants by perturbation theory, at 500 eV and Γ. They were interpolated to 4×4×4 wavevectors, with the long-ranged forces of the Born charges. A mode's diffusivity sums its couplings to the others by the heat flux, and we gave that sum's delta function a Gaussian's standard deviation of 1.7 meV, which is four spacings of the lower half of the modes. The modes have Bose–Einstein statistics, and the structure is frozen at every temperature. Anharmonicity, the long free paths of sound waves, any electrons' heat and a film's interfaces are left out.", "known_error": "It usually reads low, and it failed its check on films. For about 55 bulk oxide glasses at room temperature, it gave a median 0.8 of the measured value, and 0.65 to 1.1 for eight in ten. About a quarter of those were measured as diffusivities, which we multiplied by our own heat capacities. For 19 oxide and nitride films the median was 0.8 too, but that range was 0.5 to 1.6, and it predicted the changes between one laboratory's films no better than assuming none. In–Zn and In–Ga–Zn oxides read 0.45 to 0.75, and no oxide of Hf or Zr could be checked. Other temperatures are nearly unchecked, and the cold values can be much lower still, as Si₃N₄'s was at 100 K.", "at_300_k_w_per_m_k": 1.19, "along_x_y_and_z_at_300_k_w_per_m_k": [1.25, 1.22, 1.1], "by_temperature_w_per_m_k": {"100 K": 0.479, "150 K": 0.738, "200 K": 0.936, "250 K": 1.08, "300 K": 1.19, "400 K": 1.33, "500 K": 1.42, "600 K": 1.47}}, "dielectric_response": {"method": "Perturbation theory in r²SCAN+rVV10 by our DFT code, on a shifted 2×2×2 mesh, with the ions' part from the harmonic modes at Γ. One soft mode can dominate that part in a cell.", "known_error": "These weren't themselves checked against measurements. In 356 oxide cells both constants were a median 2% above those of a method in VASP, whose static constant erred by about 25% against measured oxides. That one was 1.6 to 1.8 times too high for five of nine films with much La or Zr, and only 0.4 to 0.6 of the four highest measured constants, those of Nb₂O₅, SrTa₂O₆, LaLuO₃ and a bismuth borate.", "electronic_dielectric_constant": 2.64, "static_dielectric_constant": 6.94, "mean_born_charges_e": {"Al": 2.74, "B": 2.26, "O": -1.75}}, "run_times": ["r²SCAN+rVV10 relaxation, perturbation theory with a field and Allen–Feldman sums in our DFT code (100 atoms): 368 s on 16 vCPUs (AMD EPYC)."]}